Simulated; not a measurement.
{"formula": "CsGaPu2Cl8", "space_group": "P2/m", "property": "relaxed structure and formation energy", "method": {"name": "r²SCAN+rVV10", "program": "dft", "known_error": "On compounds of Pa to Cm in our tests, with or without rVV10, it missed over 50 measured formation enthalpies by 0.07 to 0.08 eV per atom and 147 volumes by 2.2% on average."}, "notes": ["A learned potential took the relaxation's first steps, and DFT finished it. No distortion of lower symmetry was looked for, except any that an order of spins or orbitals brings, so the crystal may be unstable against one.", "The values with spin–orbit coupling rest on a further run, with no atom moved and the spins started along c. All the others leave it out. With Pa to Cm we haven't tested the coupling's effect on the formation energy against measurement, and it can differ much between functionals and between programs.", "The hull is built from a list of measured and predicted phases of these elements, in the same method. Most of those were relaxed by a learned potential and then loosely by DFT, which in a few left the potential's cell as it was.", "In our tests the cohesive energies of Th to Cm missed by up to 1 eV per atom.", "The density takes Pu's mass number as 244.", "A label such as Cl1 counts that element's sites, in the structure's order.", "Our list of phases has no other structure of this formula, so none was compared.", "A partly filled 5f shell has several states in r²SCAN, and a calculation can end in one that is up to 0.1 eV per atom above the lowest, with another gap and another ranking of the magnetic orders.", "The moments on plutonium are the spins alone, without the orbital moment, which opposes the spin and is usually as large or larger. The real moments on plutonium, and their order, may be quite different, or they may vanish. With five 5f electrons plutonium's real moment is about 1 μB at most, and with six it is zero, so a larger spin here doesn't mean a larger real moment.", "Plutonium has no stable isotope, so this crystal is radioactive.", "With spin–orbit coupling a gap in r²SCAN+rVV10 is usually too narrow, so it needn't be nearer the real one than the gap without.", "r²SCAN+rVV10 can choose the wrong magnetic order, or give one to a crystal that really has none."], "caution": "Some of these results are doubtful; see the notes after them.", "structure": {"cell": {"a": 7.643, "b": 9.512, "c": 4.772, "beta": 91.29}, "sites": [["Cs", "1a", 0, 0, 0], ["Ga", "1b", 0, 0.5, 0], ["Pu", "2l", 0.5, 0.2543, 0.5], ["Cl", "2m", 0.2972, 0, 0.5107], ["Cl", "2n", 0.2807, 0.5, 0.505], ["Cl", "4o", 0.2895, 0.2608, 0.0015]], "relaxed_in": "r²SCAN+rVV10", "before_relaxation": {"source": "a calculated one from the Alexandria database", "space_group": "P2/m", "cell": {"a": 7.013, "b": 8.629, "c": 7.232, "beta": 93.49}, "sites": [["Cs", "1a", 0, 0, 0], ["Ga", "1b", 0, 0.5, 0], ["Pu", "2l", 0.5, 0.2564, 0.5], ["Cl", "2m", 0.2972, 0, 0.6213], ["Cl", "2n", 0.2925, 0.5, 0.6368], ["Cl", "4o", 0.2722, 0.278, 0.1927]]}}, "values": {"formation_energy_eV_per_atom": -2.142, "energy_above_hull_meV_per_atom": 112, "cohesive_energy_eV_per_atom": 3.95, "band_gap_eV": 0.8, "gap_is_direct": false, "least_direct_gap_eV": 0.89, "density_g_per_cm3": 4.67, "volume_Å3_per_atom": 28.9, "magnetic_order": "ferromagnetic", "kind_of_order_is_decided_in_this_method": false, "net_moment_μB_per_formula_unit": 10.0, "formation_energy_with_spin_orbit_eV_per_atom": -2.119, "band_gap_with_spin_orbit_eV": 0.6, "dimensions_of_bonding": 3, "is_polar": false, "nearest_neighbours_Å": {"Pu–Cl": 2.84, "Ga–Cl": 3.17, "Cs–Cl": 3.29}, "neighbours": {"Cs": "8 Cl (4 at 3.29 and 4 at 3.32 Å) [distorted CsCl₈ cube]", "Ga": "8 Cl (4 at 3.17, 2 at 3.19 and 2 at 3.23 Å) [distorted GaCl₈ cube]", "Pu": "8 Cl at 2.84 to 2.91 Å [PuCl₈ cube]", "Cl1": "2 Pu at 2.87 Å (115° apart) and 2 Cs at 3.29 Å", "Cl2": "2 Pu at 2.88 Å (109° apart) and 2 Ga at 3.19 and 3.23 Å", "Cl3": "2 Pu at 2.84 and 2.91 Å, 1 Ga at 3.17 Å and 1 Cs at 3.32 Å"}, "lowest_mixture_of_other_formulas": [{"formula": "PuCl3", "space_group": "P6_3/m", "share_of_atoms": 0.611, "formation_energy_eV_per_atom": -2.514, "structure_is_from": "the Materials Project"}, {"formula": "CsGaCl3", "space_group": "P-1", "share_of_atoms": 0.208, "formation_energy_eV_per_atom": -1.808, "structure_is_by_analogy": true}, {"formula": "Cs3PuCl6", "space_group": "C2/c", "share_of_atoms": 0.139, "formation_energy_eV_per_atom": -2.456, "structure_is_by_analogy": true}, {"formula": "Ga", "share_of_atoms": 0.042}], "energy_above_that_mixture_meV_per_atom": 112}, "notes_on_the_results": {"notes": ["The crystal's relaxation moved far from the starting structure.", "Through its 8 Cl, Ga shares edges with 2 Ga and 8 Pu. Through its 8 Cl, Pu shares edges with 4 Ga and 4 Pu. That count leaves out Cs.", "The formation energy is relative to bcc Cs, α-Ga, distorted δ-Pu (not its usual form, antiferromagnetic in r²SCAN+rVV10, unlike the real metal) and Cl₂ molecules.", "The magnetic order is undecided, since the lowest states are too close to rank with confidence.", "The magnetic order is in doubt, since the runs that ranked the orders may have filled the orbitals differently.", "The band gap is indirect, from the zone-boundary point k = (0.5, 0, 0) to the zone-boundary point k = (0.5, 0, −0.5). Both edges of the gap belong to the majority spin. The least direct gap within one spin lies at the zone-boundary point k = (0.5, 0, 0). r²SCAN puts the filled 5f levels of plutonium too high and the empty ones too low, so the real gap may be much wider than r²SCAN's, as it was by 1.5 to 2 eV in our tests of three dioxides. Here k is in the reciprocal axes of the conventional cell."]}, "run_times": {"relaxation_and_ground_state": ["The learned potential PET-OMat, first guess at the structure, which DFT may not use (12 atoms): 10 s on 4 vCPUs (AMD EPYC).", "r²SCAN+rVV10 single point, 2 runs (12 atoms, spin-polarised): 25 s (32 k-points, light settings) and 55 s (24 k-points) on 4 vCPUs (AMD EPYC).", "r²SCAN+rVV10 single point, 25 runs (spin-polarised): from 11 s (12 atoms, 45 k-points, light settings) to 5.9 min (24 atoms, 60 k-points) on 16 vCPUs (AMD EPYC), summing to 15 min.", "r²SCAN+rVV10 relaxation, 6 runs (spin-polarised): from 69 s (12 atoms, 48 k-points, 8 steps) to 8.7 min (12 atoms, 48 k-points, 27 steps) on 16 vCPUs (AMD EPYC), summing to 26 min.", "r²SCAN+rVV10 relaxation, 2 runs (24 atoms, spin-polarised): 11 min (30 k-points, 9 steps) and 14 min (60 k-points, 7 steps) on 32 vCPUs (AMD EPYC).", "r²SCAN+rVV10 single point with band energies, 3 runs (12 atoms, spin-polarised): from 31 s (32 k-points, bands at 19 k-points) to 58 s (120 k-points, bands at 128 k-points) on 16 vCPUs (AMD EPYC), summing to 2.3 min.", "r²SCAN+rVV10+SOC single point with band energies, 2 runs (12 atoms, 32 k-points): 2.0 min (bands at 19 k-points) and 5.7 min (with a search for the band edges over many further k-points) on 16 vCPUs (AMD EPYC).", "Together these used 27 vCPU-hours."]}}